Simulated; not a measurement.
{"formula": "MnO2", "space_group": "R-3m", "property": "relaxed structure and formation energy", "method": {"name": "r²SCAN+U+rVV10 (U = 1.7 eV on Mn)", "program": "dft", "known_error": "On oxides and halides with a U in our tests, it missed measured formation enthalpies by 0.03 eV per atom and volumes by 2% on average. Its competing phases and elements may have used any of our builds. Put on one zero, their energies agreed within 0.13 meV per atom in nine of ten, but about one magnetic run in fifty ended in another state."}, "notes": ["The hull is built from a list of measured and predicted phases of these elements, in the same method. Most of those were relaxed by a learned potential and then loosely by DFT, which in a few left the potential's cell as it was.", "The energies of the metals with a U, and of O₂, F₂ and Cl₂, each have a shift that is fitted to measured formation enthalpies.", "The formation energy is relative to Mn's fitted energy and O₂'s fitted energy.", "In our tests on oxides, the gap in r²SCAN with a U missed measured ones by 0.5 eV on average, and was about as often too wide as too narrow.", "r²SCAN+U+rVV10 can choose the wrong magnetic order, or give one to a crystal that really has none."], "caution": "Some of these results are doubtful; see the notes after them.", "values": {"formation_energy_eV_per_atom": -1.777, "energy_above_hull_meV_per_atom": 71, "band_gap_eV": 2.13, "gap_is_direct": false, "least_direct_gap_eV": 2.34, "density_g_per_cm3": 4.6, "volume_Å3_per_atom": 10.45, "magnetic_order": "ferromagnetic", "kind_of_order_is_decided_in_this_method": false, "net_moment_μB_per_formula_unit": 3.0, "dimensions_of_bonding": 2, "is_polar": false, "nearest_neighbours_Å": {"Mn–O": 1.9}, "neighbours": {"Mn": "6 O at 1.90 Å [MnO₆ octahedron, angles 82 to 98°]", "O": "3 Mn at 1.90 Å"}, "shortest_distances_of_other_pairs_Å": {"Mn–Mn": 2.86}, "lowest_mixture_of_other_formulas": [{"formula": "Mn7O13", "space_group": "P-1", "share_of_atoms": 0.952, "formation_energy_eV_per_atom": -1.862, "structure_is_by_analogy": true}, {"formula": "O2", "share_of_atoms": 0.048}], "energy_above_that_mixture_meV_per_atom": -4}, "measured": ["Measured on MnO2 (pyrolusite, P42/mnm): band gap 0.25 eV.", "Measured on MnO2 (β, P42/mnm): band gap 0.26 eV.", "Measured on MnO2 (β): band gap 0.26 eV (thermal gap from intrinsic conduction, intrinsic conductivity vs temperature).", "Measured on MnO2 (pyrolusite, P42/mnm): density 5 g/cm³.", "Measured on MnO2 (β, P42/mnm): density 5.03 g/cm³.", "Measured on MnO2 (phase not stated): density 5.2 g/cm³.", "Measured on MnO2 (Braunstein): formation enthalpy -520 kJ/mol (298 K).", "Measured on MnO2 (amorphous): formation enthalpy -502.5 kJ/mol (298 K, precipitate).", "Measured on MnO2 (pyrolusite, β, P42/mnm): formation enthalpy -520.03 kJ/mol.", "Measured on MnO2 (P42/mnm): volume 9.24 Å³/atom (diffraction).", "Measured on MnO2 (P42/mnm): volume 9.25 Å³/atom (diffraction).", "Measured on MnO2 (P42/mnm): volume 9.26 Å³/atom (diffraction)."], "structure": {"cell": {"a": 2.865, "c": 13.233}, "sites": [["Mn", "3a", 0, 0, 0], ["O", "6c", 0, 0, 0.2619]], "relaxed_in": "r²SCAN+U+rVV10 (U = 1.7 eV on Mn)", "before_relaxation": {"source": "a calculated one from the Open Quantum Materials Database", "space_group": "C2/m", "cell": {"a": 5.009, "b": 2.893, "c": 4.798, "beta": 112.8}, "sites": [["Mn", "2a", 0, 0, 0], ["O", "4i", 0.2531, 0, 0.7833]]}}, "notes_on_the_results": {"notes": ["DFT reaches this structure both by itself and after a learned potential has taken the relaxation's first steps. No distortion of lower symmetry was looked for, except any that an order of spins or orbitals brings, so the crystal may be unstable against one.", "Another state ties with parallel spins, which are shown by convention.", "The crystal's relaxation began in space group C2/m with 3 atoms in the primitive cell, and ended within 0.03 Å of the higher symmetry of space group R-3m.", "Through its 6 O, Mn shares edges with 6 Mn.", "The strongest bonds, judged by their lengths, form layers, and the shortest contact between those is O–O at 3.02 Å.", "The crystal lies 71 meV per atom above another structure of this formula, a measured one (COD 1514234) in space group P4_2/mnm. That structure has a formation energy of −1.849 eV per atom and 9.2 Å³ per atom, and is listed with 6 atoms in its primitive cell. On its own mesh of k-points, that structure's gap is 0.7 eV in r²SCAN+U+rVV10 (a full calculation may find another magnetic order, and a gap that differs by about 1 eV).", "The magnetic order is undecided, since the lowest states are too close to rank with confidence.", "The gap depends on the order: in r²SCAN+U+rVV10 and on the same k-points, another state, with opposed spins and no net moment, has a gap that is 0.24 eV wider.", "Occupations of the d shells' natural orbitals, out of 1 for each spin, with U = 1.7 eV on Mn: Mn, majority 0.99 × 3, 0.51 × 2 and minority 0.32 × 2, 0.11 × 2, 0.10.", "The band gap is indirect, from a point near k = (0.14, 0, 1) to a point near k = (0.3, 0, 0.94). Both edges of the gap belong to the majority spin. The least direct gap within one spin lies at a point near k = (0.26, 0, 0.83). Here k is in the reciprocal axes of the conventional cell."]}, "run_times": {"relaxation_and_ground_state": ["The learned potential PET-OMat, first guess at the structure, which DFT may not use (3 atoms): 10 s on 4 vCPUs (AMD EPYC).", "r²SCAN+U+rVV10 single point, 13 runs: from 4 s (3 atoms, 256 k-points, light settings) to 9 s (12 atoms, 64 k-points, spin-polarised, light settings) on 4 vCPUs (Intel Xeon), summing to 81 s.", "r²SCAN+U+rVV10 relaxation, 5 runs (3 atoms, spin-polarised): from 4 s (256 k-points, 2 steps) to 16 s (256 k-points, 9 steps) on 4 vCPUs (Intel Xeon), summing to 46 s.", "r²SCAN+U+rVV10 relaxation, 3 runs (6 atoms, spin-polarised): from 4 s (128 k-points, 2 steps) to 18 s (675 k-points, 4 steps) on 16 vCPUs (Intel Xeon), summing to 32 s.", "r²SCAN+U+rVV10 single point with band energies, 2 runs (3 atoms, 1,350 k-points, spin-polarised): 8 s (bands at 171 k-points) and 8 s (bands at 23 k-points) on 4 vCPUs (Intel Xeon).", "Together these used 19 vCPU-minutes."]}}